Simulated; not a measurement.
{"step": "CH3CH2C* → CH3CHC* + H*", "face": "η₂-CuAl(001)", "about": "Part of a network of reactions for the thermal atomic layer deposition of CuAl on itself. The slab was cut from the crystal at rev-vdW-DF2's lattice (a = 12.064, b = 4.085, c = 6.914 Å), and is 11.3 Å thick, with its lowest 70% of atoms held and Al and Cu outermost. That cell is monoclinic, with β = 124.9°. In rev-vdW-DF2 it had the lowest surface energy of 43 endings of 6 low-index faces that aren't polar, each in its smallest cell, at chemical potentials midway between those of the film's equilibria with its two neighbouring solids. In rev-vdW-DF2's tests of this slab with Cl, CO and an adatom, a finer k-mesh than the energies' moved an energy of adsorption by up to 0.02 eV (1.6%), a wider cell (where the site was the same) by 0.01 eV (1.1%), and more held layers by 0.05 eV (3.6%), where the percentages are of those energies' mean size. The film is taken to be this form of the crystal, though it may grow in another, or be amorphous.", "method": "Plane-wave PAW DFT in our DFT code. rev-vdW-DF2 made the structures and vibrations, from starts that learned potentials proposed, and r²SCAN+rVV10, optB88-vdW and RPBE are single points on those structures. optB88-vdW is close kin to rev-vdW-DF2, so their agreement shows little, and RPBE has no dispersion, so it binds large fragments too weakly. A star marks what is adsorbed. Each fragment is alone in its cell on a clean face, where a film that grows is crowded and rough. Energies are electronic, with no zero-point energy unless they say so. The slab is Al60Cu55, with its lowest 80 atoms held, in a cell of 1.23 nm² by 30 Å, with a dipole correction. Its k-mesh is 2×2 shifted for structures and 3×3 shifted for energies, which are extrapolated from a Gaussian smearing of 0.2 eV. Each energy had a search for lower electronic states. rev-vdW-DF2's also tested for a magnet, and the other methods have spin only where it found one. Wavenumbers are with the slab held still, so by the reduced mass the stretch of a bond to one of its atoms is too low, by up to about half where that atom is much the lighter. Reactants and products are each at their lowest found, and apart, from runs that aren't among those timed here. Atoms count as bonded within 1.22 times the sum of their covalent radii plus 0.1 Å, and hollows of different stacking aren't told apart.", "search": "The learned potential PET-MAD began 18 scans and 40 guesses with the bonds half made, and refined the lowest, which it also tried at 24 other places. Another learned potential climbed from 32 copies of the lowest tops. DFT tried 2 of the lowest paths, and a lower one may exist. Moves between sites and conformers are taken to be faster than the step. One calculator jumped between all these structures, which is the likely cause of any warning on its trajectory's energy.", "known_errors": ["Against 15 barriers of small molecules on Ru, Rh, Ir and NiAl, derived from measurements (three are those of functionals that match molecular beams, one of them RPBE), the mean absolute error was 0.41 eV (46% of the mean size) in rev-vdW-DF2, 0.50 (55%) in r²SCAN+rVV10, 0.35 (39%) in optB88-vdW and 0.16 (18%) in RPBE. On average rev-vdW-DF2 put the 7 from the gas 0.56 eV (77%) too low, the 5 splittings on the surface 0.29 eV (31%) too low and the 3 recombinations 0.28 eV (22%) too high. In rev-vdW-DF2, 29 differences between them of over 0.2 eV (0.87 on average) were 58% off, and 86% had the right sign. So rev-vdW-DF2 missed our pass mark (0.2 eV and 25%, with differences under 50% off and 85% right in sign). RPBE met it. Trends between faces are barely tested. No measured case had a halogen, a precursor or a large ligand, or was on Mo or a silicide.", "A random 162 steps were searched again on PET-MAD alone, about three times as hard and from another seed. In rev-vdW-DF2 its top was over 0.1 eV lower (about 14% of a typical barrier) in 24, and that much higher in 11. Only 10 of the lower ones were converged saddles that lead to the products, and those were at most 0.5 eV lower.", "As a test of the program alone, VASP made r²SCAN+rVV10 single points on the same structures for 1099 steps of smaller fragments without spin. Its barriers differed from our DFT code's by a mean 0.004 eV (0.6% of their mean size), and by at most 0.03."], "outcome": "The top is a saddle that was converged on DFT's forces, with a negative curvature along its mode. DFT relaxations from its two sides gave the structures before and after it. Those could stop at 0.05 eV/Å, so either may be a shelf and no true minimum.", "top_above_the_reactants_eV": {"rev-vdW-DF2": 1.11, "r²SCAN+rVV10": 1.14, "optB88-vdW": 1.11, "RPBE": 1.2, "range": "0.09 eV, 8% of their mean size (0.03 eV without RPBE)"}, "reaction_energy_eV": {"rev-vdW-DF2": 0.38, "r²SCAN+rVV10": 0.65, "optB88-vdW": 0.22, "RPBE": 0.27, "range": "0.43 eV, 113% of their mean size (0.43 eV without RPBE)", "signs": "agree"}, "rates": {"about": "By transition-state theory, at kT/h over the highest in free energy of the top and the two sides, with no tunnelling, diffusion or count of equivalent paths. Where two fragments meet, a constant is per site, and is to be multiplied by both coverages. The adsorbate's atoms vibrate harmonically on a rigid slab, with imaginary modes and those under 50 cm⁻¹ raised to that, which understates the entropy of what is loosely bound.", "°C": [200, 300, 400], "forward": {"rev-vdW-DF2_zero_point_change_to_the_top_eV": -0.16, "rev-vdW-DF2_prefactor_over_the_top_at_300_°C_per_s": "3.1e+12", "log10_rate_constant_per_s": {"rev-vdW-DF2": [2.3, 4.2, 5.5], "r²SCAN+rVV10": [2.0, 3.9, 5.2], "optB88-vdW": [2.4, 4.2, 5.5], "RPBE": [1.4, 3.4, 4.8], "range": [1.0, 0.8, 0.7], "range_without_RPBE": [0.4, 0.3, 0.3]}}, "backward": {"rev-vdW-DF2_zero_point_change_to_the_top_eV": -0.01, "rev-vdW-DF2_prefactor_over_the_top_at_300_°C_per_s": "1.4e+12", "log10_rate_constant_per_s": {"rev-vdW-DF2": [4.4, 5.8, 6.7], "r²SCAN+rVV10": [7.1, 8.0, 8.6], "optB88-vdW": [2.8, 4.4, 5.5], "RPBE": [2.4, 4.1, 5.3], "range": [4.7, 3.9, 3.3], "range_without_RPBE": [4.3, 3.6, 3.1]}}}, "in_rev-vdW-DF2": {"apart": {"CH3CH2C*": "C to 2 Al and 2 Cu", "CH3CHC*": "C to 2 Al", "H*": "H to 1 Al"}, "along_the_path": {"before": {"eV_against_the_top_on_the_structures_mesh": -1.11, "parting_C2–H3_Å": 1.11, "bonded": "C to 2 Al and 2 Cu"}, "top": {"eV_against_the_top_on_the_structures_mesh": 0.0, "parting_C2–H3_Å": 1.78, "bonded": "C to 2 Al and 2 Cu; C to 1 Al; H to 1 Al"}, "after": {"eV_against_the_top_on_the_structures_mesh": -0.38, "parting_C2–H3_Å": 3.12, "bonded": "C to 2 Al and 2 Cu; H to 1 Al"}}, "at_the_top": {"bonds_to_the_slab_Å": {"C1–Al(s)": [1.93, 2.04], "C1–Cu(s)": [2.12, 2.14], "C2–Al(s)": [2.39], "H3–Al(s)": [1.68]}, "own_bonds_Å": {"C1–C2": 1.42, "C2–H4": 1.1, "C2–C5": 1.5, "C5–H6": 1.1, "C5–H7": 1.1, "C5–H8": 1.1}, "bader_charge_e": -1.88, "bader_charges_e": {"C1": -1.44, "C2": -0.01, "H3": -0.53, "H4": 0.04, "C5": 0.02, "H6": 0.02, "H7": 0.01, "H8": 0.01}, "work_function_eV": {"clean": 4.09, "with_it": 3.77}, "d_band_centre_of_the_bonded_atoms_when_clean_eV": -3.45, "largest_move_of_a_slab_atom_Å": 0.55, "wavenumbers_cm-1": "694i 102 117 174 237 301 328 518 543 650 871 958 1044 1067 1230 1338 1340 1415 1420 1571 2917 2970 2978 3020", "structure_Å": "C1 0.00 0.00 1.01; C2 0.28 0.51 2.30; H3 1.18 2.01 1.97; H4 -0.48 1.11 2.81; C5 1.29 -0.12 3.23; H6 0.82 -1.01 3.69; H7 1.58 0.57 4.04; H8 2.18 -0.46 2.68; Al(s) -0.83 -1.43 0.01; Cu(s) 1.66 -0.88 -0.02; Cu(s) -1.55 1.03 -0.03; Al(s) 0.99 1.66 0.33"}}, "run_times": ["a search for a fragment's poses with the learned potential PET-MAD (123 atoms): 662 s on 16 vCPUs (AMD EPYC).", "a search for a step's saddles with the learned potential PET-MAD (123 atoms): 537 s on 16 vCPUs (AMD EPYC).", "rev-vdW-DF2 search for a saddle and its ends in our DFT code, with the learned potential PET-MAD choosing the steps (123 atoms): 945 s on 16 vCPUs (AMD EPYC).", "rev-vdW-DF2 relaxation of a slab in our DFT code (115 atoms): 109 s on 16 vCPUs (Intel Xeon).", "rev-vdW-DF2 single point on a slab in our DFT code, with a search for lower electronic states, 3 runs (115 to 123 atoms): 36 to 582 s each on 16 vCPUs (AMD EPYC, Intel Xeon).", "r²SCAN+rVV10 single point on a slab in our DFT code, with a search for lower electronic states, 2 runs (115 to 123 atoms): 228 to 244 s each on 16 vCPUs (AMD EPYC).", "optB88-vdW single point on a slab in our DFT code, with a search for lower electronic states, 2 runs (115 to 123 atoms): 64 to 135 s each on 16 vCPUs (AMD EPYC, Intel Xeon).", "RPBE single point on a slab in our DFT code, with a search for lower electronic states, 2 runs (115 to 123 atoms): 62 to 85 s each on 16 vCPUs (AMD EPYC).", "searches for saddles and their ends with a learned potential, and not DFT (123 atoms): 21 s on one shared H100.", "rev-vdW-DF2 force constants of an adsorbate by finite differences in our DFT code, 2 runs (123 atoms): 628 to 1,990 s each on 16 vCPUs (AMD EPYC, Intel Xeon)."]}